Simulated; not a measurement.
{"formula": "BaFe2Se3", "space_group": "Pmc2_1", "property": "band gap", "method": {"name": "HSE06, without phonons or spin–orbit coupling", "program": "dft", "known_error": "In our tests on 44 magnetic insulators of 3d metals, HSE06 missed the measured gap, mostly an edge of absorption, by 0.7 eV on average, and was usually too wide."}, "notes": ["Whether the gap is direct is judged in the zone of the magnetic cell, which is twice as large as the crystal's primitive cell and folds its bands.", "HSE06 can open a false gap in a magnetic chalcogenide, pnictide or intermetallic compound of V, Cr, Fe, Co or Ni that is really a metal, or make a real gap far too wide: in one of our tests three times the measured one.", "The remaining notes are on the crystal's structure and ground state.", "r²SCAN+rVV10 can choose the wrong magnetic order, or give one to a crystal that really has none."], "values": {"band_gap_eV": 2.02, "gap_type": "direct", "least_direct_gap_eV": 2.02}, "measured": ["Measured on BaFe2Se3 (Pnma): band gap 0.25 eV (single crystal, 300 K, optical conductivity onset from reflectivity)."], "structure": {"cell": {"a": 5.374, "b": 9.146, "c": 12.08}, "sites": [["Ba", "2a", 0, 0.2239, 0], ["Ba", "2b", 0.5, 0.2711, 0.3681], ["Fe", "4c", 0.2638, 0.1114, 0.6797], ["Fe", "4c", 0.2647, 0.3971, 0.6956], ["Se", "2a", 0, 0.0608, 0.2775], ["Se", "2a", 0, 0.2676, 0.5656], ["Se", "2a", 0, 0.4838, 0.3292], ["Se", "2b", 0.5, 0.0115, 0.0403], ["Se", "2b", 0.5, 0.2396, 0.8267], ["Se", "2b", 0.5, 0.4248, 0.093]], "relaxed_in": "r²SCAN+rVV10", "starting_structure": "a measured one from the Crystallography Open Database"}, "ground_state": {"method": "r²SCAN+rVV10", "program": "dft", "energy_above_hull_meV_per_atom": 0, "band_gap_eV": 1.03, "magnetic_order": "antiferromagnetic"}, "notes_on_the_results": {"notes": ["The remaining notes are on the crystal's structure and ground state.", "The crystal's relaxation began in space group Pnma with 24 atoms in the primitive cell, and didn't keep that symmetry."]}, "run_times": {"this_property": ["HSE06 single point with band energies (48 atoms, 4 k-points, bands at 3 k-points, spin-polarised): 3.2 min on 32 vCPUs (AMD EPYC)."]}}